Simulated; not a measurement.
{"material": "amorphous Si₈₉N₁₁ at 2.512 g/cm³", "nominal_atomic_percent": {"N": 11.0, "Si": 89.0}, "how_its_cells_were_made": "Learned potentials (NEPs) cooled 6 melts of about 100 atoms (starting temperature 2500 to 2900 K) at 4.7 to 320 K/ps, at the stated density. Of several coolings of each, the amorphous one of lowest energy was annealed by the learned potential PET-MAD. The amorphous ones were 6 from NEP89. VASP, in r²SCAN+rVV10 without spin, then relaxed each glass's atoms at 0 K. Springs hindered gas molecules from forming while it was hot. The density is an input. So fast a quench leaves far more dangling bonds than a real film has, and the composition may really crystallise or unmix.", "cell": "Number 6 of 6. One cell's values scatter about the glass's.", "atoms_in_the_cell": {"N": 10, "Si": 87}, "structure": {"method": "A learned potential's quench, last relaxed in r²SCAN+rVV10 by our DFT code.", "cubic_cell_side_angstrom": 11.953, "positions_angstrom": {"N": [[1.03, 6.26, 11.23], [2.94, 8.2, 10.89], [8.45, 5.17, 8.51], [6.78, 7.33, 7.6], [11.23, 5.98, 8.53], [5.16, 11.03, 2.47], [0.79, 4.53, 6.64], [2.47, 11.16, 2.5], [5.72, 0.13, 11.92], [1.22, 4.17, 9.4]], "Si": [[9.48, 11.67, 4.42], [4.69, 10.09, 8.82], [3.92, 7.93, 9.47], [10.47, 10.8, 1.18], [9.74, 5.26, 5.45], [0.84, 0.67, 10.77], [5.95, 3.32, 4.19], [2.49, 7.86, 3.68], [5.16, 8.96, 5.47], [8.93, 11.29, 9.76], [10.35, 1.36, 1.05], [1.52, 1.15, 4.82], [7.94, 10.14, 3.64], [3.75, 8.36, 0.48], [11.53, 9.05, 5.18], [0.29, 9.17, 0.77], [5.72, 10.7, 4.09], [3.84, 0.22, 2.36], [1.27, 9.47, 6.69], [11.89, 5.54, 0.49], [8.24, 10.17, 1.27], [7.46, 6.56, 9.03], [11.31, 11.08, 9.74], [4.31, 4.79, 6.92], [6.83, 0.69, 6.94], [0.45, 6.86, 4.08], [7.5, 2.66, 5.9], [4.19, 1.03, 0.19], [11.32, 0.26, 7.7], [10.57, 2.52, 8.23], [8.41, 8.01, 4.29], [8.02, 4.68, 6.86], [2.34, 9.53, 1.99], [4.75, 3.28, 0.46], [1.35, 4.8, 4.99], [10.59, 7.61, 8.35], [9.31, 7.1, 2.31], [6.27, 7.19, 4.5], [3.69, 4.06, 4.56], [10.06, 4.81, 9.15], [10.35, 2.88, 2.84], [4.73, 3.27, 8.71], [8.75, 1.85, 4.12], [11.23, 10.65, 3.35], [9.94, 7.5, 6.0], [6.93, 1.71, 2.67], [7.03, 3.17, 0.89], [3.11, 1.63, 8.59], [3.04, 8.19, 5.95], [3.34, 4.23, 2.14], [7.09, 4.66, 2.64], [2.92, 6.59, 7.72], [8.1, 10.69, 7.59], [4.28, 4.6, 10.58], [0.14, 2.9, 4.32], [6.42, 9.05, 7.44], [7.54, 9.65, 11.05], [5.98, 11.47, 10.33], [1.23, 7.96, 10.88], [1.04, 0.1, 2.87], [3.68, 1.72, 4.29], [10.09, 10.72, 6.42], [3.61, 11.67, 7.39], [3.54, 6.54, 2.04], [6.38, 1.56, 9.02], [1.39, 3.73, 0.93], [8.94, 7.98, 10.12], [8.54, 6.75, 0.11], [11.54, 7.29, 1.98], [9.32, 4.95, 3.16], [4.98, 0.32, 5.63], [5.85, 6.59, 2.35], [0.67, 1.51, 0.95], [6.23, 6.04, 6.49], [9.85, 4.84, 11.48], [11.21, 3.69, 6.27], [0.37, 9.07, 8.9], [0.89, 5.36, 8.14], [0.92, 2.46, 9.16], [3.04, 0.06, 10.37], [8.66, 1.69, 9.57], [5.56, 6.49, 10.38], [6.1, 7.78, 0.3], [1.4, 11.76, 6.68], [6.47, 11.7, 1.48], [1.95, 4.8, 10.84], [8.97, 2.66, 11.65]]}}, "density": {"method": "It's an input.", "g_per_cm3": 2.51}, "pressure": {"method": "The static pressure at that density, in r²SCAN+rVV10 by our DFT code.", "known_error": "It was within 1.5 GPa of VASP's in 19 films. It depends on the quench, and isn't a prediction of a deposited film's stress.", "gpa": 2.5}, "thermal_conductivity": {"method": "Calculated by the harmonic theory of Allen and Feldman, in r²SCAN+rVV10 without spin, by our plane-wave PAW DFT code. That relaxed the cell's atoms again at its volume, to 0.003 eV/Å, and found its force constants by perturbation theory, at 500 eV and the k-point (¼, ¼, ¼). They were interpolated to 4×4×4 wavevectors. The long-ranged forces of the Born charges are left out in this cell, where the filled and empty levels at that k-point, which may be a defect's, lie within 0.5 eV, and the levels there are smeared by 0.05 eV. A mode's diffusivity sums its couplings to the others by the heat flux, and we gave that sum's delta function a Gaussian's standard deviation of 1.2 meV, which is four spacings of the lower half of the modes. The modes have Bose–Einstein statistics, and the structure is frozen at every temperature. Anharmonicity, the long free paths of sound waves, any electrons' heat and a film's interfaces are left out.", "known_error": "It failed its check, and can read far too low. For 17 films of silicon nitride, silicon and carbon at room temperature, it gave a median 0.7 of the measured value, and 0.4 to 1.0 for eight in ten. It told them apart no better than one constant does. Hydrogenated silicon came out at a third of the measured value, and a bulk diamond-like carbon at under a tenth. Three carbon films read 0.8 to 1.5 at room temperature, and 0.4 to 0.9 at 100 K.", "cautions": ["Some of these results are doubtful; see the notes after them."], "at_300_k_w_per_m_k": 0.741, "along_x_y_and_z_at_300_k_w_per_m_k": [0.744, 0.729, 0.751], "by_temperature_w_per_m_k": {"100 K": 0.436, "150 K": 0.579, "200 K": 0.661, "250 K": 0.71, "300 K": 0.741, "400 K": 0.776, "500 K": 0.793, "600 K": 0.803}, "notes_on_the_results": {"cautions": ["In this cell, halving or doubling the Gaussian changes the value at 100 K by 11%."]}}, "run_times": ["r²SCAN+rVV10 relaxation, perturbation theory and Allen–Feldman sums in our DFT code (97 atoms): 549 s on 16 vCPUs (AMD EPYC)."]}